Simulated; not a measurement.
{"formula": "V3MoO6", "space_group": "R3", "property": "electric field gradients and quadrupole couplings", "method": {"name": "r²SCAN+U (U = 1 eV on V and 2.7 eV on Mo)", "program": "our DFT code", "known_error": "In our tests on 74 crystals, none a known magnet or with a U, 83 quadrupole couplings lay typically 10% from the measured ones, but small ones can be far off, and in four salts with nearly degenerate d orbitals Fe's Mössbauer splittings were mostly 1.6 to 3 times too large."}, "notes": ["The gradients are for atoms at rest. Vzz is the tensor's principal value of largest size. A coupling is the size of eQVzz/h, for the isotope's tabulated quadrupole moment Q (Stone, IAEA, INDC(NDS)-0833, 2021). A site's number counts its element's sites in the structure's order.", "The gradients are those of the magnetic state, whose order, uneven filling of the orbitals or slight distortion can give a site a gradient or an asymmetry that the structure's symmetry forbids. Where it makes a site's atoms differ, the largest is given. An NQR line leaves out the hyperfine field of that order, which would split it.", "The remaining notes are on the crystal's structure and ground state.", "The gap in r²SCAN+U may be too narrow, but a U on Mo or W can also open a gap in a crystal that is really a metal.", "r²SCAN+U can choose the wrong magnetic order, or give one to a crystal that really has none.", "In r²SCAN+U, our DFT code puts Mo₂O₃, of which our lists have no measured sample, 0.2 eV per Mo below a mixture of Mo and MoO₂, while VASP, whose U acts on differently defined d orbitals, puts it 0.1 above. So the energy of a reaction in which trivalent Mo changes its valence is unsure by a few tenths of an eV per Mo, which can bear on the energy above the hull."], "caution": "The crystal's structure or ground state is in some doubt; see the notes after the results.", "values": {"sites": {"V1": {"Vzz_1e21_V_per_m2": 7.32, "asymmetry": 0.0, "Vzz_axis": "along c", "isotope": "51V", "quadrupole_coupling_size_MHz": 9.2, "highest_NQR_line_MHz": 1.97}, "V2": {"Vzz_1e21_V_per_m2": 8.13, "asymmetry": 0.0, "Vzz_axis": "along c", "isotope": "51V", "quadrupole_coupling_size_MHz": 10.2, "highest_NQR_line_MHz": 2.19}, "V3": {"Vzz_1e21_V_per_m2": 7.76, "asymmetry": 0.0, "Vzz_axis": "along c", "isotope": "51V", "quadrupole_coupling_size_MHz": 9.76, "highest_NQR_line_MHz": 2.09}, "Mo": {"Vzz_1e21_V_per_m2": 0.88, "asymmetry": 0.0, "isotope": "95Mo", "quadrupole_coupling_size_MHz": 0.466, "highest_NQR_line_MHz": 0.14}, "O1": {"Vzz_1e21_V_per_m2": -3.52, "asymmetry": 0.54, "isotope": "17O", "quadrupole_coupling_size_MHz": 2.18, "highest_NQR_line_MHz": 0.622}, "O2": {"Vzz_1e21_V_per_m2": -3.57, "asymmetry": 0.39, "isotope": "17O", "quadrupole_coupling_size_MHz": 2.21, "highest_NQR_line_MHz": 0.645}}}, "structure": {"cell": {"a": 5.098, "c": 14.123}, "sites": [["V", "3a", 0, 0, 0], ["V", "3a", 0, 0, 0.1992], ["V", "3a", 0, 0, 0.5005], ["Mo", "3a", 0, 0, 0.6973], ["O", "9b", 0.0048, 0.687, 0.5975], ["O", "9b", 0.0143, 0.3066, 0.1011]], "relaxed_in": "r²SCAN+U (U = 1 eV on V and 2.7 eV on Mo)", "starting_structure": "a calculated one from the Materials Project"}, "ground_state": {"method": "r²SCAN+U", "program": "our DFT code", "energy_above_hull_meV_per_atom": 13, "magnetic_order": "antiferromagnetic"}, "notes_on_the_results": {"notes": ["By Löwdin's projections, V1's d orbitals hold 3.30 electrons, and dxy + dx²−y² − (dxz + dyz)/2 − dz² is +0.51, with z along the axis of Vzz; V2's d orbitals hold 3.28 electrons, and dxy + dx²−y² − (dxz + dyz)/2 − dz² is +0.49, with z along the axis of Vzz; V3's d orbitals hold 3.29 electrons, and dxy + dx²−y² − (dxz + dyz)/2 − dz² is +0.45, with z along the axis of Vzz. These counts move charge from anions to cations, so they compare only between sites with like neighbours, and to about 0.03 electron. A positive imbalance makes Vzz more positive, but uneven p orbitals, which aren't counted, often outweigh it.", "The remaining notes are on the crystal's structure and ground state.", "The electrons with a U may settle in several states, and this is the lowest that a search found in this cell."]}, "run_times": {"this_property": ["Our DFT code, r²SCAN+U single point with electric field gradients (20 atoms, 256 k-points, spin-polarised): 12 s on 16 vCPUs (AMD EPYC).", "Our DFT code, r²SCAN+U single point (20 atoms, 256 k-points, spin-polarised): 24 s on 16 vCPUs (AMD EPYC).", "Together these used 9.6 vCPU-minutes."]}}